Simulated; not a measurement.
{"formula": "C5H7BrO2", "space_group": "P2_12_12_1", "property": "Bader charges", "method": {"name": "r²SCAN+rVV10, with Bader's analysis of the density", "program": "our DFT code", "known_error": "In our tests on over 100 crystals, our DFT code's and VASP's mean charges of an element differed by 0.01 e in the median, and by about 0.3 e at most, in perchlorates, where our DFT code's match a calculation with all the electrons."}, "notes": ["Sites are numbered by element in the order of the structure's list, and are given only where an element's atoms differ by 0.05 e or more.", "A Bader charge is not an oxidation state: in a salt it's usually smaller, and in an alloy it also counts how the atoms share the space.", "Our own script averages the atoms' charges, and gives any maximum of the density on a bond between two like atoms of a non-metal or metalloid to those atoms.", "The remaining notes are on the crystal's structure and ground state.", "In a crystal of molecules, the gap in r²SCAN+rVV10 was typically 35 to 45% narrower than by G₀W₀ in our tests."], "structure": {"cell": {"a": 4.182, "b": 11.285, "c": 12.328}, "sites": [["C", "4a", 0.0034, 0.0823, 0.0385], ["C", "4a", 0.012, 0.2384, 0.1624], ["C", "4a", 0.0903, 0.9903, 0.1246], ["C", "4a", 0.1201, 0.1602, 0.2567], ["C", "4a", 0.2407, 0.9566, 0.7213], ["H", "4a", 0.0884, 0.6381, 0.1932], ["H", "4a", 0.1299, 0.4496, 0.3453], ["H", "4a", 0.1423, 0.5415, 0.5246], ["H", "4a", 0.1371, 0.8109, 0.3081], ["H", "4a", 0.207, 0.7944, 0.8084], ["H", "4a", 0.2204, 0.1194, 0.0017], ["H", "4a", 0.2197, 0.2749, 0.1198], ["O", "4a", 0.0267, 0.006, 0.7703], ["O", "4a", 0.1799, 0.6731, 0.4122], ["Br", "4a", 0.17, 0.1385, 0.557]], "relaxed_in": "r²SCAN+rVV10", "starting_structure": "a measured one from the Crystallography Open Database"}, "values": {"mean_charges_e": {"C": 0.39, "H": 0.07, "O": -1.16, "Br": -0.13}, "charges_of_unlike_sites_e": {"C1": 0.53, "C2": 0.49, "C3": -0.08, "C4": -0.04, "C5": 1.05, "H1": 0.08, "H2": 0.14, "H3": 0.07, "H4": 0.05, "H5": 0.06, "H6": 0.05, "H7": 0.05, "O1": -1.21, "O2": -1.11}, "mean_basin_volumes_Å3": {"C": 7.5, "H": 6.1, "O": 15.6, "Br": 33.3}}, "ground_state": {"method": "r²SCAN+rVV10", "program": "our DFT code", "energy_above_hull_meV_per_atom": 239, "magnetic_order": "none"}, "notes_on_the_results": {"notes": ["The remaining notes are on the crystal's structure and ground state.", "Its volume ends 5% smaller than in the measured structure from which it began. The calculation leaves out thermal and zero-point expansion."]}, "run_times": {"this_property": ["Our DFT code, r²SCAN+rVV10 single point with Bader charges (60 atoms, 84 k-points): 38 s on 16 vCPUs (Intel Xeon)."]}}